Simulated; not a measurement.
{"formula": "Ba8Bi4O17", "space_group": "P1", "property": "band gap under pressure", "method": {"name": "r²SCAN, from cells of slightly less and more volume with the shape and atoms relaxed, at 0 K", "program": "dft", "known_error": "In our tests of r²SCAN on nine mostly stiff crystals without moments, the gap's dE/d ln V was on average 1.0 eV from the measured one and its dE/dP 7 meV per GPa, though a soft crystal's error per GPa can be many times that."}, "notes": ["The slopes leave out spin–orbit coupling, which can change them.", "The remaining notes are on the crystal's structure and ground state.", "The gap in r²SCAN is typically 20 to 30% too narrow, by our tests."], "caution": "Some of these results are doubtful; see the notes after them.", "structure": {"cell": {"a": 6.281, "b": 6.312, "c": 14.055, "alpha": 102.6, "beta": 102.38, "gamma": 90.25}, "sites": [["Ba", "1a", 0, 0, 0], ["Ba", "1a", 0.0845, 0.6147, 0.1698], ["Ba", "1a", 0.1819, 0.2287, 0.321], ["Ba", "1a", 0.3598, 0.3812, 0.6905], ["Ba", "1a", 0.5073, 0.495, 0.0008], ["Ba", "1a", 0.6472, 0.7251, 0.3207], ["Ba", "1a", 0.7621, 0.3086, 0.4933], ["Ba", "1a", 0.8612, 0.9127, 0.6879], ["Bi", "1a", 0.2684, 0.805, 0.5044], ["Bi", "1a", 0.428, 0.9435, 0.8431], ["Bi", "1a", 0.5946, 0.1034, 0.1624], ["Bi", "1a", 0.9259, 0.4489, 0.8368], ["O", "1a", -0.0025, 0.5995, 0.4333], ["O", "1a", 0.0754, 0.0514, 0.5573], ["O", "1a", 0.0698, 0.5409, 0.987], ["O", "1a", 0.13, 0.6917, 0.8062], ["O", "1a", 0.1727, 0.2149, 0.8156], ["O", "1a", 0.3296, 0.9337, 0.1832], ["O", "1a", 0.4195, 0.3858, 0.1864], ["O", "1a", 0.4231, 0.7881, 0.6467], ["O", "1a", 0.4311, 0.0451, -0.0017], ["O", "1a", 0.4246, 0.0112, 0.4426], ["O", "1a", 0.4478, 0.5578, 0.4385], ["O", "1a", 0.6736, 0.6756, 0.8588], ["O", "1a", 0.7157, 0.1924, 0.8548], ["O", "1a", 0.7522, 0.8179, 0.1253], ["O", "1a", 0.7617, 0.1308, 0.3125], ["O", "1a", 0.783, 0.3551, 0.6841], ["O", "1a", 0.8417, 0.2823, 0.1337]], "relaxed_in": "r²SCAN", "starting_structure": "a calculated one from the Alexandria database"}, "values": {"gap_slope_with_pressure_meV_per_GPa": -1.4, "gap_slope_with_log_volume_eV": 0.11, "least_direct_gap_slope_with_log_volume_eV": 3.61, "hydrostatic_bulk_modulus_GPa": 76.2}, "ground_state": {"method": "r²SCAN", "program": "dft", "energy_above_hull_meV_per_atom": 12, "band_gap_eV": 1.18, "band_gap_with_spin_orbit_eV": 1.12, "magnetic_order": "none"}, "notes_on_the_results": {"notes": ["With 2% less and more volume (steps of 0.02 in ln V), and the shape and atoms relaxed, the pressure changes by +1.60 and −1.45 GPa, which is a bulk modulus of 76.2 GPa. Each 1% of volume changes a by 0.19%, b by 0.27% and c by 0.51%, and the angles too.", "The r²SCAN gap changes by −3 meV when squeezed and by +1 meV when stretched, so dE/d ln V is 0.11 eV and dE/dP is −1.4 meV per GPa. The two sides differ, so that slope is rough.", "The least direct gap changes by −77 meV when squeezed and by +67 meV when stretched, so its dE/d ln V is 3.61 eV and its dE/dP is −47.4 meV per GPa.", "A slope of under 1 eV in the volume is within the method's error, so even its sign is unsure."]}, "run_times": {"this_property": ["r²SCAN relaxation in a fixed cell, 11 runs (29 atoms, 90 k-points): from 1.8 min (4 steps) to 3.5 min (7 steps) on 16 vCPUs (AMD EPYC), summing to 30 min.", "r²SCAN single point with band energies, 3 runs (29 atoms, 24 k-points, bands at 57 k-points): 38 to 48 s each on 16 vCPUs (AMD EPYC), summing to 2.1 min.", "Together these used 8.5 vCPU-hours."]}}